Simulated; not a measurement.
{"formula": "C16H10F8I2O3S", "space_group": "P-1", "property": "electric field gradients and quadrupole couplings", "method": {"name": "r²SCAN+rVV10", "program": "dft", "known_error": "In our tests on 74 crystals, 83 quadrupole couplings of various elements lay typically 10% from the measured ones, and within 25% four times in five, though small ones can be far off."}, "notes": ["The gradients are for atoms at rest. Vzz is the tensor's principal value of largest size. A coupling is the size of eQVzz/h, for the isotope's tabulated quadrupole moment Q (Stone, IAEA, INDC(NDS)-0833, 2021). A site's number counts its element's sites in the structure's order.", "Spin–orbit coupling is left out, which can move the gradients at and beside I. In our tests it moved some heavy elements' by next to nothing, and Bi's in Bi₂Se₃ by over half.", "Our tests had no ²H. Where water or a CH₃, NH₃ or NH₄ group turns, a measured coupling is an average, and can be far smaller.", "The remaining notes are on the crystal's structure and ground state.", "In a crystal of molecules, the gap in r²SCAN+rVV10 was typically 35 to 45% narrower than by G₀W₀ in our tests."], "values": {"sites": {"C1": {"Vzz_1e21_V_per_m2": 4.56, "asymmetry": 0.3}, "C2": {"Vzz_1e21_V_per_m2": -2.33, "asymmetry": 0.48}, "C3": {"Vzz_1e21_V_per_m2": 4.14, "asymmetry": 0.52}, "C4": {"Vzz_1e21_V_per_m2": 2.53, "asymmetry": 0.21}, "C5": {"Vzz_1e21_V_per_m2": 4.35, "asymmetry": 0.31}, "C6": {"Vzz_1e21_V_per_m2": 1.97, "asymmetry": 0.38}, "C7": {"Vzz_1e21_V_per_m2": 4.03, "asymmetry": 0.56}, "C8": {"Vzz_1e21_V_per_m2": 1.17, "asymmetry": 0.61}, "C9": {"Vzz_1e21_V_per_m2": 2.42, "asymmetry": 0.23}, "C10": {"Vzz_1e21_V_per_m2": 1.9, "asymmetry": 0.47}, "C11": {"Vzz_1e21_V_per_m2": 1.03, "asymmetry": 0.73}, "C12": {"Vzz_1e21_V_per_m2": 4.09, "asymmetry": 0.52}, "C13": {"Vzz_1e21_V_per_m2": 4.08, "asymmetry": 0.56}, "C14": {"Vzz_1e21_V_per_m2": -2.32, "asymmetry": 0.46}, "C15": {"Vzz_1e21_V_per_m2": 4.32, "asymmetry": 0.32}, "C16": {"Vzz_1e21_V_per_m2": 4.55, "asymmetry": 0.28}, "H1": {"Vzz_1e21_V_per_m2": 2.77, "asymmetry": 0.03, "isotope": "2H", "quadrupole_coupling_size_MHz": 0.192, "highest_NQR_line_MHz": 0.145}, "H2": {"Vzz_1e21_V_per_m2": 2.88, "asymmetry": 0.15, "isotope": "2H", "quadrupole_coupling_size_MHz": 0.199, "highest_NQR_line_MHz": 0.157}, "H3": {"Vzz_1e21_V_per_m2": 2.68, "asymmetry": 0.02, "isotope": "2H", "quadrupole_coupling_size_MHz": 0.185, "highest_NQR_line_MHz": 0.14}, "H4": {"Vzz_1e21_V_per_m2": 2.71, "asymmetry": 0.02, "isotope": "2H", "quadrupole_coupling_size_MHz": 0.187, "highest_NQR_line_MHz": 0.142}, "H5": {"Vzz_1e21_V_per_m2": 2.78, "asymmetry": 0.02, "isotope": "2H", "quadrupole_coupling_size_MHz": 0.192, "highest_NQR_line_MHz": 0.145}, "H6": {"Vzz_1e21_V_per_m2": 2.42, "asymmetry": 0.17, "isotope": "2H", "quadrupole_coupling_size_MHz": 0.168, "highest_NQR_line_MHz": 0.133}, "H7": {"Vzz_1e21_V_per_m2": 2.76, "asymmetry": 0.03, "isotope": "2H", "quadrupole_coupling_size_MHz": 0.191, "highest_NQR_line_MHz": 0.144}, "H8": {"Vzz_1e21_V_per_m2": 2.71, "asymmetry": 0.01, "isotope": "2H", "quadrupole_coupling_size_MHz": 0.187, "highest_NQR_line_MHz": 0.141}, "H9": {"Vzz_1e21_V_per_m2": 2.77, "asymmetry": 0.02, "isotope": "2H", "quadrupole_coupling_size_MHz": 0.191, "highest_NQR_line_MHz": 0.144}, "H10": {"Vzz_1e21_V_per_m2": 2.79, "asymmetry": 0.01, "isotope": "2H", "quadrupole_coupling_size_MHz": 0.193, "highest_NQR_line_MHz": 0.145}, "O1": {"Vzz_1e21_V_per_m2": 15.7, "asymmetry": 0.74, "isotope": "17O", "quadrupole_coupling_size_MHz": 9.7, "highest_NQR_line_MHz": 2.68}, "O2": {"Vzz_1e21_V_per_m2": 16.7, "asymmetry": 0.08, "isotope": "17O", "quadrupole_coupling_size_MHz": 10.3, "highest_NQR_line_MHz": 3.09}, "O3": {"Vzz_1e21_V_per_m2": 15.6, "asymmetry": 0.64, "isotope": "17O", "quadrupole_coupling_size_MHz": 9.63, "highest_NQR_line_MHz": 2.71}, "S": {"Vzz_1e21_V_per_m2": -20.7, "asymmetry": 0.44, "isotope": "33S", "quadrupole_coupling_size_MHz": 34.7, "highest_NQR_line_MHz": 17.9}, "I1": {"Vzz_1e21_V_per_m2": 127, "asymmetry": 0.07, "Vzz_axis": "towards a neighbouring C", "isotope": "127I", "quadrupole_coupling_size_MHz": 2116, "highest_NQR_line_MHz": 634}, "I2": {"Vzz_1e21_V_per_m2": 126, "asymmetry": 0.07, "Vzz_axis": "towards a neighbouring C", "isotope": "127I", "quadrupole_coupling_size_MHz": 2097, "highest_NQR_line_MHz": 628}, "F1": {"Vzz_1e21_V_per_m2": 28.4, "asymmetry": 0.14}, "F2": {"Vzz_1e21_V_per_m2": 28.8, "asymmetry": 0.1}, "F3": {"Vzz_1e21_V_per_m2": 28.8, "asymmetry": 0.09}, "F4": {"Vzz_1e21_V_per_m2": 28.5, "asymmetry": 0.15}, "F5": {"Vzz_1e21_V_per_m2": 28.5, "asymmetry": 0.14}, "F6": {"Vzz_1e21_V_per_m2": 28.4, "asymmetry": 0.16}, "F7": {"Vzz_1e21_V_per_m2": 28.7, "asymmetry": 0.11}, "F8": {"Vzz_1e21_V_per_m2": 28.6, "asymmetry": 0.12}}}, "structure": {"cell": {"a": 9.003, "b": 9.183, "c": 12.235, "alpha": 76.8, "beta": 74.63, "gamma": 80.9}, "sites": [["C", "2i", -0.0019, 0.2229, 0.2332], ["C", "2i", 0.0392, 0.1343, 0.149], ["C", "2i", 0.0635, 0.1892, 0.3275], ["C", "2i", 0.1083, 0.3487, 0.6669], ["C", "2i", 0.1442, 0.0072, 0.1667], ["C", "2i", 0.1688, 0.0633, 0.3444], ["C", "2i", 0.2068, 0.9723, 0.2625], ["C", "2i", 0.2469, 0.4125, 0.5762], ["C", "2i", 0.3588, 0.3369, 0.7427], ["C", "2i", 0.3621, 0.3806, 0.1288], ["C", "2i", 0.3913, 0.3319, 0.6153], ["C", "2i", 0.4092, 0.395, 0.2248], ["C", "2i", 0.4178, 0.2508, 0.0853], ["C", "2i", 0.4255, 0.8412, 0.775], ["C", "2i", 0.4809, 0.8587, 0.8669], ["C", "2i", 0.4859, 0.7124, 0.7289], ["H", "2i", 0.0011, 0.4238, 0.6738], ["H", "2i", 0.0416, 0.1292, -0.0092], ["H", "2i", 0.0872, 0.2399, 0.6548], ["H", "2i", 0.2411, 0.5335, 0.5717], ["H", "2i", 0.2452, 0.3953, 0.4911], ["H", "2i", 0.266, 0.0137, 0.7808], ["H", "2i", 0.3647, 0.4492, 0.7561], ["H", "2i", 0.4105, 0.2153, 0.6035], ["H", "2i", 0.4292, 0.2557, 0.7928], ["H", "2i", 0.4959, 0.385, 0.5673], ["O", "2i", 0.0242, 0.8285, 0.9421], ["O", "2i", 0.1515, 0.1336, 0.8503], ["O", "2i", 0.3238, 0.942, 0.7286], ["S", "2i", 0.1582, 0.304, 0.8075], ["I", "2i", 0.2197, 0.5468, 0.0487], ["I", "2i", 0.2601, 0.0081, 0.4895], ["F", "2i", 0.0215, 0.2813, 0.4036], ["F", "2i", 0.107, 0.657, 0.7775], ["F", "2i", 0.185, 0.9183, 0.0888], ["F", "2i", 0.3057, 0.848, 0.2745], ["F", "2i", 0.355, 0.5151, 0.274], ["F", "2i", 0.3739, 0.2285, 0.9948], ["F", "2i", 0.4415, 0.6927, 0.6374], ["F", "2i", 0.4359, 0.9851, 0.9084]], "relaxed_in": "r²SCAN+rVV10", "starting_structure": "a measured one from the Crystallography Open Database"}, "ground_state": {"method": "r²SCAN+rVV10", "program": "dft", "energy_above_hull_meV_per_atom": 338, "magnetic_order": "none"}, "notes_on_the_results": {"notes": ["By Löwdin's projections, I1's p orbital along the axis of Vzz holds 1.01 electrons, and the two across it 1.94 each on average; I2's p orbital along the axis of Vzz holds 1.01 electrons, and the two across it 1.94 each on average. These counts move charge from anions to cations, so they compare only between sites with like neighbours, and to about 0.03 electron. In our tests such counts followed large changes of a gradient, but not always those of about 10%."]}, "run_times": {"this_property": ["r²SCAN+rVV10 single point with electric field gradients (80 atoms, 48 k-points): 59 s on 16 vCPUs (Intel Xeon).", "r²SCAN+rVV10 single point (80 atoms, 48 k-points): 1.8 min on 16 vCPUs (Intel Xeon).", "Together these used 44 vCPU-minutes."]}}